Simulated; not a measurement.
{"formula": "Ti3BiTe", "space_group": "P2_1/m", "property": "relaxed structure and formation energy", "method": {"name": "r²SCAN", "program": "dft", "known_error": "On compounds other than oxides and halides in our tests, it missed measured formation enthalpies by 0.06 eV per atom and volumes by 1.6% on average. Its competing phases and elements may have used one too. Put on one zero, their energies agreed within 0.13 meV per atom in nine of ten, but about one magnetic run in fifty ended in another state."}, "notes": ["A learned potential took the relaxation's first steps, and DFT finished it. No distortion of lower symmetry was looked for, except any that an order of spins or orbitals brings, so the crystal may be unstable against one.", "The values with spin–orbit coupling rest on a further run, with no atom moved and the spins started along c. All the others leave it out. In our tests on four compounds of Pb, formation energies lay 0.12 eV per atom below measured enthalpies on average without the coupling, and 0.03 below with it.", "The hull is built from a list of measured and predicted phases of these elements, in the same method. Most of those were relaxed by a learned potential and then loosely by DFT, which in a few left the potential's cell as it was.", "In our tests the cohesive energies of 22 transition metals missed by 0.4 eV per atom on average, and a compound carries its elements' errors in proportion.", "Without spin–orbit coupling, which lowers free atoms of Tl, Pb, Bi and Po, the cohesive energy is too high.", "The states at the Fermi level are averaged over about 0.1 eV.", "A label such as Ti1 counts that element's sites, in the structure's order.", "r²SCAN can give a metal moments that are too large, or that the real one lacks, and can choose the wrong order."], "structure": {"cell": {"a": 7.188, "b": 3.746, "c": 8.124, "beta": 96.56}, "sites": [["Ti", "2e", 0.0169, 0.25, 0.3122], ["Ti", "2e", 0.1313, 0.25, 0.9335], ["Ti", "2e", 0.5763, 0.25, 0.1423], ["Bi", "2e", 0.7257, 0.25, 0.8159], ["Te", "2e", 0.2581, 0.25, 0.6149]], "relaxed_in": "r²SCAN", "before_relaxation": {"source": "a calculated one from the Alexandria database", "space_group": "P2_1/m", "cell": {"a": 7.211, "b": 3.664, "c": 8.065, "beta": 94.26}, "sites": [["Ti", "2e", 0.0095, 0.25, 0.3348], ["Ti", "2e", 0.1308, 0.25, 0.9309], ["Ti", "2e", 0.5761, 0.25, 0.1433], ["Bi", "2e", 0.7328, 0.25, 0.8114], ["Te", "2e", 0.2716, 0.25, 0.6094]]}}, "values": {"formation_energy_eV_per_atom": -0.458, "energy_above_hull_meV_per_atom": 35, "cohesive_energy_eV_per_atom": 4.18, "band_gap_eV": 0.0, "states_at_fermi_level_per_eV_per_atom": 0.58, "unenhanced_sommerfeld_coefficient_mJ_per_K2_per_mol_of_atoms": 1.36, "density_g_per_cm3": 7.34, "volume_Å3_per_atom": 21.73, "magnetic_order": "antiferromagnetic", "kind_of_order_is_decided_in_this_method": true, "net_moment_μB_per_formula_unit": 0.0, "formation_energy_with_spin_orbit_eV_per_atom": -0.437, "band_gap_with_spin_orbit_eV": 0.0, "states_at_fermi_level_with_spin_orbit_per_eV_per_atom": 0.55, "dimensions_of_bonding": 3, "is_polar": false, "nearest_neighbours_Å": {"Ti–Te": 2.83, "Ti–Bi": 2.87}, "neighbours": {"Ti1": "3 Te (2 at 2.83 and 1 at 2.84 Å), 4 Ti (2 at 2.85, 1 at 3.27 and 1 at 3.31 Å) and 2 Bi at 2.91 Å", "Ti2": "1 Te at 2.84 Å, 8 Ti at 2.85 to 3.45 Å and 3 Bi (2 at 2.87 and 1 at 2.96 Å)", "Ti3": "2 Te at 2.88 Å, 3 Bi (2 at 2.92 and 1 at 2.97 Å) and 6 Ti at 2.93 to 3.45 Å", "Bi": "8 Ti at 2.87 to 2.97 Å and 1 Te at 3.57 Å [2 more Te at 3.98 Å]", "Te": "6 Ti (2 at 2.83, 2 at 2.84 and 2 at 2.88 Å) and 1 Bi at 3.57 Å"}, "shortest_distances_of_other_pairs_Å": {"Bi–Bi": 3.75}, "lowest_mixture_of_other_formulas": [{"formula": "Ti5Te4", "space_group": "I4/m", "share_of_atoms": 0.45, "formation_energy_eV_per_atom": -0.788, "structure_is_from": "the Materials Project"}, {"formula": "Ti2Bi", "space_group": "I4/mmm", "share_of_atoms": 0.4, "formation_energy_eV_per_atom": -0.248, "structure_is_from": "the Materials Project"}, {"formula": "Ti5Bi4", "space_group": "I4/m", "share_of_atoms": 0.15, "formation_energy_eV_per_atom": -0.259, "structure_is_from": "Alexandria"}], "energy_above_that_mixture_meV_per_atom": 35}, "notes_on_the_results": {"notes": ["Through its 3 Te, Ti1 shares edges with 3 Ti, and corners with 9 Ti (Ti–Te–Ti 60 to 139°). Through its 1 Te, Ti2 shares corners with 5 Ti (Ti–Te–Ti 60 to 124°). Through its 2 Te, Ti3 shares an edge with 1 Ti, and corners with 8 Ti (Ti–Te–Ti 62 to 139°). That count leaves out Bi.", "The formation energy is relative to ω-Ti (lower in r²SCAN than its usual form), rhombohedral Bi and trigonal Te.", "Another structure of this formula, one from Alexandria in space group P2_1/m too, with much the same sites but 2% smaller in volume, lies 7 meV per atom above the crystal."]}, "run_times": {"relaxation_and_ground_state": ["The learned potential PET-MAD, first guess at the structure, which DFT may not use (10 atoms): 15 s on 4 vCPUs (AMD EPYC).", "r²SCAN single point, 2 runs (10 atoms): 12 s (150 k-points, light settings) and 20 s (48 k-points, spin-polarised) on 4 vCPUs (AMD EPYC).", "r²SCAN single point, 56 runs (spin-polarised): from 10 s (10 atoms, 150 k-points, light settings) to 72 s (20 atoms, 90 k-points, light settings) on 16 vCPUs (AMD EPYC), summing to 20 min.", "r²SCAN relaxation, 4 runs (spin-polarised): from 30 s (10 atoms, 192 k-points, 6 steps) to 73 s (20 atoms, 90 k-points, 10 steps) on 16 vCPUs (AMD EPYC), summing to 2.9 min.", "r²SCAN single point, 4 runs (10 atoms, 150 k-points, spin-polarised, light settings): 57 to 89 s each on 16 vCPUs (AMD EPYC), summing to 4.5 min.", "r²SCAN single point with band energies (20 atoms, 210 k-points, bands at 159 k-points, spin-polarised): 91 s on 16 vCPUs (AMD EPYC).", "r²SCAN single point with density of states (20 atoms, 48 k-points, 384-point k-mesh for the density of states, spin-polarised): 57 s on 16 vCPUs (AMD EPYC).", "r²SCAN+SOC single point with density of states (20 atoms, 48 k-points, 384-point k-mesh for the density of states): 22 min on 16 vCPUs (AMD EPYC).", "Together these used 14 vCPU-hours."]}}